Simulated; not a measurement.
{"formula": "NaLi2CeSb2", "space_group": "P-3m1", "property": "electric field gradients and quadrupole couplings", "method": {"name": "r²SCAN", "program": "dft", "known_error": "In our tests on 74 crystals, none a known magnet or with a U, 83 quadrupole couplings lay typically 10% from the measured ones, but small ones can be far off, and in four salts with nearly degenerate d orbitals Fe's Mössbauer splittings were mostly 1.6 to 3 times too large."}, "notes": ["The gradients are for atoms at rest. Vzz is the tensor's principal value of largest size. A coupling is the size of eQVzz/h, for the isotope's tabulated quadrupole moment Q (Stone, IAEA, INDC(NDS)-0833, 2021).", "Spin–orbit coupling is left out, which can move the gradients at and beside Ce and Sb. In our tests it moved some heavy elements' by next to nothing, and Bi's in Bi₂Se₃ by over half.", "The gradients are those of the magnetic state, whose order, uneven filling of the orbitals or slight distortion can give a site a gradient or an asymmetry that the structure's symmetry forbids. Where it makes a site's atoms differ, the largest is given. An NQR line leaves out the hyperfine field of that order, which would split it.", "The remaining notes are on the crystal's structure and ground state.", "r²SCAN leaves the 4f electron of trivalent Ce at the Fermi level, which can make an insulator a metal. A partly filled 4f shell has several states in r²SCAN, and a calculation can end in one that is up to 0.1 eV per atom above the lowest.", "In our tests on intermetallic compounds and pnictides of trivalent Ce, HSE06 narrowed the gap in over a third, and widened it in most others. So the gap in r²SCAN can be too wide as well as too narrow.", "With spin–orbit coupling a gap in r²SCAN is usually too narrow, so it needn't be nearer the real one than the gap without.", "r²SCAN can choose the wrong magnetic order, or give one to a crystal that really has none."], "structure": {"cell": {"a": 4.71, "c": 7.582}, "sites": [["Na", "1a", 0, 0, 0], ["Li", "2d", "1/3", "2/3", 0.1568], ["Ce", "1b", 0, 0, 0.5], ["Sb", "2d", "1/3", "2/3", 0.7479]], "relaxed_in": "r²SCAN", "starting_structure": "a calculated one, made by putting other elements into a structure from the Materials Project or the Crystallography Open Database and relaxing it with the learned potential PET-OMat"}, "values": {"sites": {"Na": {"Vzz_1e21_V_per_m2": -0.157, "asymmetry": 0.0, "isotope": "23Na", "quadrupole_coupling_size_MHz": 0.396, "highest_NQR_line_MHz": 0.198}, "Li": {"Vzz_1e21_V_per_m2": 0.042, "asymmetry": 0.0, "isotope": "7Li", "quadrupole_coupling_size_MHz": 0.04, "highest_NQR_line_MHz": 0.02}, "Ce": {"Vzz_1e21_V_per_m2": null}, "Sb": {"Vzz_1e21_V_per_m2": 2.1, "asymmetry": 0.01, "Vzz_axis": "along c (towards a neighbouring Li)", "isotope": "121Sb", "quadrupole_coupling_size_MHz": 27.6, "highest_NQR_line_MHz": 8.28}}}, "ground_state": {"method": "r²SCAN", "program": "dft", "energy_above_hull_meV_per_atom": 0, "magnetic_order": "antiferromagnetic"}, "notes_on_the_results": {"notes": ["In 10²¹ V/m², Vzz comes out as −0.47 (asymmetry 0.16) at Ce. That isn't given as a value, since the f shell may be partly filled, and this calculation can't be relied on for which of its orbitals are filled.", "By Löwdin's projections, Sb's p orbital along the axis of Vzz holds 1.47 electrons, and the two across it 1.48 each on average. These counts move charge from anions to cations, so they compare only between sites with like neighbours, and to about 0.03 electron. In our tests an imbalance of under 0.2 electron followed the gradient poorly."]}, "run_times": {"this_property": ["r²SCAN single point with electric field gradients (12 atoms, 160 k-points, spin-polarised): 31 s on 16 vCPUs (AMD EPYC).", "r²SCAN single point (12 atoms, 160 k-points, spin-polarised): 35 s on 16 vCPUs (Intel Xeon).", "Together these used 18 vCPU-minutes."]}}